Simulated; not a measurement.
{"material": "amorphous Si₆₄N₃₆ at 2.818 g/cm³", "family": "covalent amorphous films", "design": {"base": "Si", "second": "N", "second_percent": 36, "third": null, "third_percent": 0, "fourth": null, "fourth_percent": 0, "packing": 105}, "nominal_atomic_percent": {"N": 36.0, "Si": 64.0}, "method": "One cell of this glass, which learned potentials quenched from the melt and DFT then relaxed. One cell's values scatter about the glass's. Springs hindered gas molecules from forming while it was hot, and where there is Si they also hinder any O from bonding to C or H. The density is an input. So fast a quench leaves far more dangling bonds than a real film has, and the composition may really crystallise or unmix. VASP then calculated the cells in r²SCAN+rVV10 at one k-point, without spin. A learned potential proposes how the ions follow a strain or a field, and directions in which it slides are pinned. That can leave one cell's modulus a fifth too high. The moduli are Voigt's averages, an upper bound. Neighbours are counted within 0.4 Å of the sum of their covalent radii but not across four-membered rings, and their means are over the atoms other than hydrogen. The mean bond length averages each kind of bond's median, and leaves out bonds to hydrogen. The formation energy is from the elements' crystals and molecules, with no correction. The electrons' responses are plain r²SCAN's. The spectrum is of independent electrons on a finer mesh, with the empty bands raised by HSE06's shift. The index is at 633 nm, from ε∞ in a finite field, with that spectrum's dispersion.", "check_against_measurements": {"summary": "Against measurements on deposited films, at their measured densities, this method's mean error, and its root-mean-square error in a change, were: Young's modulus 15% high and 31% (9 cases, and 4 with no value); index 31% high and 76% (10 cases, and 7 with no value); dielectric constant κ 4% low and 23% (13 cases, and 1 with no value). Over amorphous materials of all sorts, they were 1% high and 2% for 50 bond lengths, and 1% high and 13% for 53 coordination numbers. The index did no better than predicting no change. No formation energy or thermal conductivity was compared.", "properties": {"Young's modulus": {"bar": "missed, with an error in a change of 31%, against a bar of 22% and 143% for predicting no change", "least_change_taken_as_resolved": "37%"}, "dielectric constant κ": {"bar": "missed, with an error in a change of 23%, against a bar of 15% and 40% for predicting no change", "least_change_taken_as_resolved": "27%"}, "mean bond length": {"bar": "missed, with an error in a change of 2.7% among films, against a bar of 2% and 22% for predicting no change", "least_change_taken_as_resolved": "4%"}, "mean coordination number": {"bar": "missed, with an error in a change of 13% (15% among films), against a bar of 10% and 69% for predicting no change", "least_change_taken_as_resolved": "17%"}}, "failed": {"refractive index": "an error in a change of 76%, against a bar of 3.5% and 18% for predicting no change"}}, "atoms_in_the_cell": {"N": 36, "Si": 64}, "density_g_per_cm3": 2.818, "youngs_modulus_gpa": 200.191, "mean_coordination": 3.66, "mean_bond_length_angstrom": 1.988, "formation_energy_ev_per_atom": -0.531, "pressure_gpa": 1.706, "bulk_modulus_gpa": 130.822, "shear_modulus_gpa": 80.401, "electronic_dielectric_constant": 9.246, "hse06_gap_between_levels_at_gamma_ev": 1.109, "failures": [], "structure_from_the_learned_potential": {"cubic_cell_side_angstrom": 11.069, "positions_angstrom": {"N": [[11.044, 9.826, 7.785], [7.371, 2.642, 1.568], [3.613, 4.42, 7.553], [8.227, 3.247, 10.033], [5.292, 7.172, 1.078], [0.747, 4.983, 7.105], [0.957, 0.7, 10.097], [11.046, 8.17, 4.262], [5.566, 2.286, 10.576], [1.731, 9.094, 9.962], [9.367, 7.09, 0.203], [11.026, 3.265, 9.649], [6.358, 3.617, 8.167], [9.284, 6.625, 2.861], [0.758, 5.6, 3.662], [3.778, 0.17, 10.401], [9.212, 3.781, 7.43], [7.12, 4.927, 5.868], [2.781, 2.809, 10.182], [4.338, 1.77, 8.092], [5.149, 3.1, 5.669], [5.983, 5.036, 10.507], [9.501, 1.154, 8.9], [2.378, 3.631, 5.232], [3.399, 1.085, 5.517], [2.532, 6.837, 8.406], [7.392, 5.387, 1.905], [10.972, 7.336, 8.815], [9.636, 1.355, 0.607], [1.713, 2.279, 7.654], [2.714, 10.552, 7.529], [10.659, 3.551, 4.895], [6.391, 11.033, 0.67], [9.742, 4.303, 0.935], [9.653, 6.026, 5.59], [10.128, 9.75, 10.408]], "Si": [[2.645, 3.875, 0.474], [1.337, 2.258, 9.385], [3.216, 7.578, 4.238], [9.536, 8.78, 0.695], [4.228, 4.288, 2.126], [9.339, 2.806, 3.968], [1.259, 10.115, 6.668], [10.283, 0.448, 10.311], [4.541, 10.884, 5.067], [9.928, 9.537, 4.705], [9.503, 2.878, 8.89], [7.656, 8.679, 7.903], [1.005, 6.673, 7.575], [5.805, 5.517, 1.067], [6.839, 8.464, 5.761], [1.342, 8.05, 5.57], [5.99, 4.283, 4.753], [4.291, 9.761, 7.109], [2.075, 10.088, 1.969], [7.419, 3.77, 2.924], [9.752, 6.436, 9.679], [7.818, 6.522, 8.484], [2.162, 10.622, 10.694], [0.164, 9.004, 9.257], [4.717, 5.884, 3.745], [6.256, 10.457, 8.394], [2.981, 1.139, 7.192], [4.0, 6.083, 7.832], [1.881, 2.648, 2.3], [4.801, 8.012, 10.691], [0.393, 8.489, 2.356], [4.115, 1.776, 9.822], [8.779, 2.852, 0.547], [9.062, 5.837, 1.372], [4.903, 3.238, 7.361], [10.433, 6.5, 4.103], [6.912, 10.796, 4.944], [0.904, 0.688, 3.018], [7.473, 6.687, 3.23], [4.031, 9.501, 3.21], [4.22, 2.037, 2.608], [9.836, 1.054, 2.352], [6.049, 1.619, 1.053], [8.359, 0.501, 7.74], [7.921, 6.386, 5.427], [1.626, 5.886, 0.286], [9.482, 9.657, 6.995], [2.572, 7.578, 10.006], [7.375, 9.708, 1.342], [3.738, 2.589, 4.785], [1.684, 6.563, 2.503], [8.732, 1.159, 5.557], [2.08, 3.865, 6.926], [5.311, 10.351, 10.51], [8.397, 10.482, 3.217], [5.732, 6.358, 9.368], [1.115, 3.954, 4.091], [6.533, 3.531, 9.877], [10.319, 4.539, 6.291], [10.833, 4.674, 10.635], [5.92, 8.216, 2.343], [0.062, 0.396, 5.175], [7.617, 4.519, 7.418], [4.643, 7.647, 6.195]]}}, "structure_relaxed_by_dft": {"cubic_cell_side_angstrom": 11.069, "positions_angstrom": {"N": [[11.026, 9.859, 7.793], [7.352, 2.658, 1.562], [3.629, 4.412, 7.54], [8.226, 3.226, 10.021], [5.324, 7.168, 1.032], [0.761, 4.984, 7.081], [0.949, 0.705, 10.122], [11.044, 8.18, 4.253], [5.555, 2.289, 10.578], [1.723, 9.095, 9.934], [9.33, 7.076, 0.188], [11.018, 3.259, 9.636], [6.376, 3.599, 8.155], [9.319, 6.583, 2.862], [0.795, 5.591, 3.662], [3.757, 0.179, 10.41], [9.218, 3.781, 7.42], [7.141, 4.941, 5.848], [2.773, 2.828, 10.177], [4.334, 1.765, 8.094], [5.186, 3.086, 5.663], [6.023, 5.032, 10.487], [9.5, 1.136, 8.905], [2.394, 3.595, 5.225], [3.434, 1.07, 5.525], [2.532, 6.821, 8.397], [7.387, 5.402, 1.92], [10.948, 7.333, 8.793], [9.613, 1.346, 0.607], [1.712, 2.273, 7.654], [2.711, 10.546, 7.54], [10.668, 3.545, 4.874], [6.343, 11.035, 0.71], [9.742, 4.294, 0.913], [9.67, 6.029, 5.584], [10.118, 9.745, 10.418]], "Si": [[2.612, 3.92, 0.461], [1.328, 2.254, 9.387], [3.241, 7.543, 4.301], [9.482, 8.775, 0.696], [4.204, 4.359, 2.104], [9.33, 2.807, 3.964], [1.254, 10.111, 6.678], [10.277, 0.437, 10.317], [4.588, 10.87, 5.093], [9.941, 9.548, 4.711], [9.5, 2.866, 8.879], [7.686, 8.728, 8.035], [1.005, 6.68, 7.568], [5.817, 5.51, 1.037], [6.853, 8.489, 5.903], [1.36, 8.044, 5.562], [5.986, 4.309, 4.753], [4.312, 9.78, 7.161], [2.073, 10.064, 1.983], [7.4, 3.79, 2.911], [9.719, 6.425, 9.661], [7.818, 6.528, 8.431], [2.147, 10.613, 10.711], [0.141, 9.003, 9.251], [4.726, 5.916, 3.762], [6.239, 10.507, 8.431], [2.976, 1.133, 7.195], [4.018, 6.08, 7.826], [1.868, 2.639, 2.269], [4.82, 8.002, 10.646], [0.389, 8.442, 2.314], [4.102, 1.786, 9.825], [8.773, 2.856, 0.542], [9.077, 5.822, 1.372], [4.918, 3.226, 7.355], [10.468, 6.484, 4.095], [6.955, 10.772, 4.982], [0.886, 0.69, 2.98], [7.513, 6.716, 3.245], [4.03, 9.468, 3.255], [4.208, 2.111, 2.598], [9.807, 1.032, 2.349], [6.017, 1.632, 1.068], [8.337, 0.52, 7.747], [7.934, 6.423, 5.455], [1.563, 5.914, 0.253], [9.462, 9.666, 7.003], [2.574, 7.578, 9.992], [7.327, 9.689, 1.353], [3.769, 2.57, 4.79], [1.738, 6.552, 2.475], [8.741, 1.189, 5.61], [2.092, 3.858, 6.921], [5.285, 10.357, 10.528], [8.38, 10.452, 3.205], [5.755, 6.334, 9.336], [1.138, 3.947, 4.077], [6.54, 3.517, 9.867], [10.328, 4.541, 6.277], [10.816, 4.682, 10.602], [5.897, 8.164, 2.354], [0.083, 0.416, 5.163], [7.621, 4.512, 7.396], [4.636, 7.699, 6.245]]}}, "run_times": ["melt and quenches on learned NEPs in LAMMPS, and an anneal on PET-MAD-S 1.6, 6 runs (100 atoms): 5,104 to 5,526 s each on 4 vCPUs (AMD EPYC).", "r²SCAN+rVV10 relaxation in VASP, 6 runs (100 atoms): 279 to 1,098 s each on 16 vCPUs (AMD EPYC, Intel Xeon).", "r²SCAN response to a field in VASP, 3 runs (100 atoms): 1,271 to 2,098 s each on 16 vCPUs (AMD EPYC, Intel Xeon).", "r²SCAN+rVV10 force constants in VASP, 3 runs (100 atoms): 350 to 580 s each on 16 vCPUs (AMD EPYC).", "r²SCAN+rVV10 elastic constants in VASP, 6 runs (100 atoms): 695 to 1,560 s each on 16 vCPUs (AMD EPYC, Intel Xeon).", "HSE06 levels in VASP, 4 runs (100 atoms): 87 to 121 s each on 16 vCPUs (AMD EPYC, Intel Xeon).", "r²SCAN optical spectrum in VASP, 4 runs (100 atoms): 350 to 934 s each on 16 vCPUs (AMD EPYC).", "r²SCAN response to a field in VASP, with no result: 2,939 s on 16 vCPUs (Intel Xeon)."]}